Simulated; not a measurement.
{"formula": "Zr2NiSi", "space_group": "P2_1/m", "property": "electric field gradients and quadrupole couplings", "method": {"name": "r²SCAN", "program": "our DFT code", "known_error": "In our tests on 74 crystals, 83 quadrupole couplings of various elements lay typically 10% from the measured ones, and within 25% four times in five, though small ones can be far off."}, "notes": ["The gradients are for atoms at rest. Vzz is the tensor's principal value of largest size. A coupling is the size of eQVzz/h, for the isotope's tabulated quadrupole moment Q (Stone, IAEA, INDC(NDS)-0833, 2021). A site's number counts its element's sites in the structure's order.", "The gradient at Ni is less sure than the known error says. In our repeats of gradients over 0.3 × 10²¹ V/m² that passed our other checks, our DFT code's and VASP's sizes differed by over a quarter at 17 of 48 sites of Ni and 12 of 44 of Ir, against 4% of all others."], "caution": "Some of these results are doubtful; see the notes after them.", "values": {"sites": {"Zr1": {"Vzz_1e21_V_per_m2": -3.29, "asymmetry": 0.08, "isotope": "91Zr", "quadrupole_coupling_size_MHz": 14.0, "highest_NQR_line_MHz": 4.19}, "Zr2": {"Vzz_1e21_V_per_m2": -0.52, "asymmetry": 0.27, "isotope": "91Zr", "quadrupole_coupling_size_MHz": 2.21, "highest_NQR_line_MHz": 0.654}, "Ni": {"Vzz_1e21_V_per_m2": 0.57, "asymmetry": 0.89, "Vzz_axis": "at 81° to its shortest bond (to Si)", "isotope": "61Ni", "quadrupole_coupling_size_MHz": 2.24, "highest_NQR_line_MHz": 1.26}, "Si": {"Vzz_1e21_V_per_m2": -0.63, "asymmetry": 0.36}}}, "structure": {"cell": {"a": 5.374, "b": 3.695, "c": 7.537, "beta": 110.97}, "sites": [["Zr", "2e", 0.2109, 0.25, 0.4368], ["Zr", "2e", 0.2132, 0.25, 0.9178], ["Ni", "2e", 0.6429, 0.25, 0.2928], ["Si", "2e", 0.6504, 0.25, 0.7893]], "relaxed_in": "r²SCAN", "starting_structure": "a calculated one from the Alexandria database"}, "ground_state": {"method": "r²SCAN", "program": "our DFT code", "energy_above_hull_meV_per_atom": 47, "magnetic_order": "none"}, "notes_on_the_results": {"notes": ["By Löwdin's projections, Ni's d orbitals hold 8.76 electrons, and dxy + dx²−y² − (dxz + dyz)/2 − dz² is −0.06, with z along the axis of Vzz. These counts move charge from anions to cations, so they compare only between sites with like neighbours, and to about 0.03 electron. A positive imbalance makes Vzz more positive, but uneven p orbitals, which aren't counted, often outweigh it.", "At Zr1, Zr2 and Si, a coarser mesh of k-points may change the gradient by up to a quarter, or by 0.04 × 10²¹ V/m² where it is small.", "Where the asymmetry is near 1, Vzz's sign and axis say little."]}, "run_times": {"this_property": ["Our DFT code, r²SCAN single point with electric field gradients, 2 runs (8 atoms): 21 s (1,350 k-points) and 36 s (2,816 k-points) on 16 vCPUs (AMD EPYC).", "Our DFT code, r²SCAN single point (8 atoms, 630 k-points): 14 s on 16 vCPUs (AMD EPYC).", "Together these used 19 vCPU-minutes."]}}